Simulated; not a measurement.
{"formula": "Tl2O", "space_group": "R-3m", "property": "relaxed structure and ground state", "method": {"name": "PBE", "program": "dft", "in_general": "The crystal is relaxed with density functional theory in a plane-wave PAW code, using PBE, a GGA functional, with spin. DFT starts from a learned potential's guess (PET-MAD or PET-OMat) where that lies near the starting structure, and from the starting structure too where the guess goes far. A few collinear magnetic orders are tried wherever a moment survives, and the relaxation keeps the starting symmetry unless such an order lowers it. All this is at 0 K, for perfectly ordered crystals, without zero-point energy, spin–orbit coupling, a Hubbard U or long-range dispersion forces.", "caveats": ["Spin–orbit coupling, which is left out, may narrow or close this gap. In our tests on 202 insulators with thallium, pooled over methods from PBE and r²SCAN to hybrids and G₀W₀, it took 0.15 eV off the gap in the median, and up to 1.0."]}, "structure": {"cell": {"a": 3.622, "c": 39.969}, "sites": [["Tl", "6c", 0, 0, 0.1211], ["Tl", "6c", 0, 0, 0.2879], ["O", "6c", 0, 0, 0.4167]], "relaxed_in": "PBE", "starting_structure": "a measured one from the Crystallography Open Database", "before_relaxation": {"space_group": "R-3m", "cell": {"a": 3.516, "c": 37.84}, "sites": [["Tl", "6c", 0, 0, 0.123], ["Tl", "6c", 0, 0, 0.29], ["O", "6c", 0, 0, 0.417]]}}, "values": {"volume_Å3_per_atom": 25.23, "density_g_per_cm3": 9.32, "formation_energy_eV_per_atom": -0.564, "band_gap_eV": 0.63, "least_direct_gap_eV": 0.63, "magnetic_order": "none"}, "measured": ["Measured at an unlisted temperature: a = 3.516 Å and c = 37.840 Å (Sabrowsky, Zeitschrift für anorganische und allgemeine Chemie 381, 266, 1971; COD 1528007). The relaxed volume is 12.1% larger. In the measured cell, the relaxed fractional coordinates put every atom within 0.08 Å of its measured place."], "notes_on_the_results": {"notes": ["Relaxed Tl₂O: space group R-3m, 6 atoms in the primitive cell, 25.23 Å³ per atom, 9.32 g/cm³", "Neighbours: Tl1 has 3 O at 2.58 Å [TlO₃ trigonal pyramid]. Tl2 has 3 O at 2.58 Å [TlO₃ trigonal pyramid]. O has 6 Tl at 2.58 Å [OTl₆ octahedron]. The shortest Tl–Tl distance is 3.62 Å.", "The strongest bonds, judged by their lengths, form layers, and the shortest contact between those is Tl–Tl at 4.19 Å.", "Formation energy: −0.564 eV per atom, from hcp Tl (space group P6_3/mmc) and O₂ molecules.", "Magnetism: no moments survive from a start with parallel spins.", "Band gap (PBE): 0.63 eV, direct, at Γ. Spin–orbit coupling, which is left out, may narrow or close this gap. In our tests on 202 insulators with thallium, pooled over methods from PBE and r²SCAN to hybrids and G₀W₀, it took 0.15 eV off the gap in the median, and up to 1.0."]}, "run_times": {"this_calculation": ["PBE single point (6 atoms, 100 k-points, spin-polarised): 5 s on 4 vCPUs (AMD EPYC).", "PBE relaxation, 2 runs (6 atoms): 11 s (128 k-points, 8 steps) and 19 s (256 k-points, 5 steps) on 4 vCPUs (AMD EPYC).", "PBE single point with band energies, 3 runs (6 atoms, 169 k-points): from 7 s (bands at 28 k-points) to 12 s (bands at 111 k-points) on 4 vCPUs (AMD EPYC), summing to 26 s.", "Together these used 4.1 vCPU-minutes."]}}